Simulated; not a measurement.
{"formula": "BaRh4S8", "space_group": "C2/m", "property": "refractive index and optical absorption", "method": {"name": "r²SCAN by independent particles, moved to HSE06's gap, without excitons, local fields, phonons or spin–orbit coupling", "program": "dft", "known_error": "In our tests on 54 crystals with direct gaps over 1.2 eV, it missed the refractive index measured below the gap by 3% on average, while Abbe numbers were about a quarter too high, and absorption near the edge was often only half the measured."}, "notes": ["The onsets share the error of HSE06's gap. In our tests on 13 compounds of Ru, Rh or Os without moments, to which it gave under 2.3 eV, HSE06's gap was always wider than the measured one, by 0.35 eV on average.", "Coordinates of k are in the reciprocal axes of the conventional cell."], "caution": "Some of these results are doubtful; see the notes after them.", "structure": {"cell": {"a": 15.266, "b": 3.617, "c": 10.993, "beta": 128.45}, "sites": [["Ba", "2a", 0, 0, 0], ["Rh", "4i", 0.1315, 0, 0.4636], ["Rh", "4i", 0.3361, 0, 0.1803], ["S", "4i", 0.0475, 0, 0.7627], ["S", "4i", 0.2963, 0, 0.9303], ["S", "4i", 0.3343, 0, 0.6518], ["S", "4i", 0.3998, 0, 0.4323]], "relaxed_in": "r²SCAN", "starting_structure": "a guess, made by putting other elements into another crystal's structure, and relaxing or resizing it with learned potentials"}, "values": {"refractive_index_at_long_wavelengths": 3.48, "electronic_permittivity": 12.1, "refractive_index_at_589_nm": 4.61, "refractive_index_at_589_nm_by_polarisation": {"at 57° from a": 4.53, "along b": 4.59, "at 18° from c": 4.72}, "birefringence_at_long_wavelengths": 0.109, "birefringence_at_589_nm": 0.185, "abbe_number": null, "onset_of_direct_absorption_at_1_per_μm_eV": 1.95, "onset_above_band_gap_eV": 0.32, "onset_of_direct_absorption_at_10_per_μm_eV": 2.13, "direct_absorption_at_589_nm_per_μm": 7.6, "efficiency_of_an_ideal_solar_cell_0.5_μm_thick_by_direct_absorption_percent": 19.0}, "ground_state": {"method": "r²SCAN", "program": "dft", "energy_above_hull_meV_per_atom": 0, "magnetic_order": "none"}, "notes_on_the_results": {"notes": ["Every transition is moved up by 0.65 eV, which makes the least direct gap 1.94 eV, as in HSE06. The band gap in HSE06 is 1.63 eV, and without phonons nothing is absorbed between the two.", "The transition across r²SCAN's least direct gap, at a point near k = (0.05, 0.32, −0.51), is weak: its Kane energy 2|p|²/m is 0.24 eV, as a mean over polarisations. The first transition at that point whose mean Kane energy is 1 eV or more lies 1.30 eV higher.", "Some polarisation reaches 1 per μm at 1.94 eV, and at 2.05 eV all of them do, a spread of 0.11 eV. The first polarisation lies at 13° from c and the last nearly perpendicular to the bc plane, 86° apart.", "Up to 9 eV, the mean ε₂, smoothed by 0.1 eV, has a peak of 18 at 3.5 eV.", "Light of 589 nm lies above the direct gap, so the index there is the real part of a complex one, which we haven't tested and which can change fast with the wavelength. The mean index rises by 0.4236 from 656 to 486 nm, for an Abbe number of 8.5, which doesn't count, since the crystal absorbs at or near those wavelengths.", "Sunlight (AM1.5G) offers 24.6 mA/cm² above the band gap of 1.63 eV, of which a film 500 nm thick on a mirror, with no reflection at its front, absorbs 15.6 by direct transitions. With only the radiative loss of a perfect absorber with that gap, a film's efficiency would be 19.0%. With so indirect a gap a real film also absorbs with a phonon's help, as silicon does, and could be far more efficient.", "The remaining notes are on the crystal's structure and ground state.", "At its size, the gap in r²SCAN is typically 20 to 40% too narrow, by our tests, and can be under half the real one."]}, "run_times": {"this_property": ["HSE06 single point with band energies (13 atoms, 81 k-points, bands at 11 k-points): 30 s on 16 vCPUs (AMD EPYC).", "r²SCAN single point with independent-particle optics (13 atoms, 81 k-points, 136 bands, k·p interpolation between the k-points): 54 s on 4 vCPUs (AMD EPYC).", "r²SCAN single point with independent-particle optics (13 atoms, 81 k-points, 1 k-point for the optics, 44 empty bands): 19 s on 4 vCPUs (AMD EPYC).", "Together these used 13 vCPU-minutes."]}}